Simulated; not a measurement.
{"formula": "Ca2NiIr4P3", "space_group": "P-4m2", "property": "orbital make-up of the electronic states", "method": {"name": "r²SCAN, with Löwdin's projections of the states", "program": "our DFT code", "known_error": "In our tests on 61 crystals, our DFT code and VASP agreed within 0.05 eV on a centre and 1 point on a share nine times in ten, but another choice of orbitals often changes a share by 10 to 60% of itself, and typically moves a centre by 0.1 eV, or by 0.3 for an early metal's d and 0.7 for a metal's p."}, "notes": ["Our DFT code projects the states on free atoms' orbitals, made orthogonal by Löwdin's method, and our own script averages over energy, so counts and shares are approximate.", "A shell's centre is the mean energy of the middle 80% of its filled states, over all its element's atoms, and its marks are the means around their 10% and 90% points. Its count includes its share of the bonds, so a formally empty shell has one too.", "Energies are from the Fermi level, and states are counted down to −12 eV, or −17 for P 3p. A shell may have gaps between its marks, so its centre is a mean and needn't be a level. Weight in a distant band can pull a mark far out, and the centre too.", "Densities of states are of both spins, and are converged to about 5%, except beside narrow peaks and in dips. Those at the Fermi level are averaged over about 0.1 eV, so beside a steep edge they take in its tail.", "The rest of the states lies in shells that aren't named, such as most elements' outer s, or in no orbital, as between the atoms. Most metals' empty p shells aren't projected on, so their neighbours' counts and shares take in part of that weight.", "The empty d shell of Ca is projected on for the shares, and not for the counts.", "The d shell of Ca is wide enough to take in part of the neighbours' states, so its weight at the Fermi level can be too high.", "These states are calculated without spin–orbit coupling, which would split Ir 5d.", "The remaining notes are on the crystal's structure and ground state.", "r²SCAN can give a metal moments that are too large, or that the real one lacks, and can choose the wrong order."], "values": {"filled_shells": {"Ni 3d": {"electrons_per_atom": 8.8, "centre_eV": -2.23, "lower_mark_eV": -4.2, "upper_mark_eV": -0.7}, "Ir 5d": {"electrons_per_atom": 8.1, "centre_eV": -3.52, "lower_mark_eV": -6.2, "upper_mark_eV": -1.2}, "P 3p": {"electrons_per_atom": 3.7, "centre_eV": -5.33, "lower_mark_eV": -7.4, "upper_mark_eV": -1.2}}, "states_at_the_fermi_level_per_eV_per_atom": 0.5, "mean_states_per_eV_per_atom_in_ranges_from_the_fermi_level": {"−1.5 to 0 eV": 0.68, "−0.3 to 0 eV": 0.54, "0 to 0.3 eV": 0.44, "0 to 1.5 eV": 0.46}, "shares_at_the_fermi_level_percent": {"Ir 5d": 36, "P 3p": 25, "Ni 3d": 14, "Ca 3d": 13, "the rest": 12}, "states_at_the_fermi_level_per_eV_per_atom_of_its_element": {"Ca 3d": 0.33, "Ni 3d": 0.73, "Ir 5d": 0.45, "P 3p": 0.42}}, "structure": {"cell": {"a": 4.066, "c": 9.645}, "sites": [["Ca", "2g", 0, 0.5, 0.2419], ["Ni", "1a", 0, 0, 0], ["Ir", "1c", 0.5, 0.5, 0.5], ["Ir", "1d", 0, 0, 0.5], ["Ir", "2g", 0, 0.5, 0.8707], ["P", "1b", 0.5, 0.5, 0], ["P", "2g", 0, 0.5, 0.6371]], "relaxed_in": "r²SCAN", "starting_structure": "a calculated one from the Alexandria database"}, "ground_state": {"method": "r²SCAN", "program": "our DFT code", "energy_above_hull_meV_per_atom": 46, "magnetic_order": "antiferromagnetic"}, "notes_on_the_results": {"notes": ["Within 1.5 eV of the Fermi level the density of states, per eV and atom and averaged over about 0.1 eV, is highest (0.88) at −1.10 eV. Within 1.5 eV of the Fermi level it is lowest (0.27) at +0.45 eV."]}, "run_times": {"this_property": ["Our DFT code, r²SCAN single point with density of states, 2 runs (20 atoms, 243 k-points, 1,024-point k-mesh for the density of states, spin-polarised): 1.7 to 1.9 min each on 16 vCPUs (AMD EPYC).", "Of these, the runs added for the analysis of the shells (methods run: r²SCAN) used 27 vCPU-minutes.", "Of these, the runs added for the analysis of the Fermi level (methods run: r²SCAN) used 30 vCPU-minutes.", "A calculation may also rest on runs that weren't added for it."]}}